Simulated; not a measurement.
{"property": "charge levels of a point defect", "host": "crystalline InGaZnO₄, with Ga and Zn ordered in rows", "formula": "InGaZnO4", "space_group": "P2/m", "defect": "F on a site of O", "symbol": "F_O", "method": "The defects' values and the gaps are calculated by DFT, and not measured. The main ones are the hybrid HSE06's, with PBE0's and r²SCAN's beside them where those were obtained. The program is the DFT code, a plane-wave PAW code, at 420 eV, with one mean-value k-point in each supercell. In every functional the cell is held at r²SCAN's lattice, and the host's sites and the distances between them are r²SCAN's. At each charge r²SCAN relaxed many starts in the small cell (sites, bonds made or broken, spins and random moves), and the best of those in the main cell. HSE06 then relaxed the best few at the charges that might be stable, with further starts where a carrier might settle on one atom. PBE0, whose gap is wider, relaxed HSE06's lowest states again. Charged cells have Kumagai and Oba's correction (Phys. Rev. B 89, 195205), by our own code, with the static permittivity. Band edges are the perfect crystal's in the same functional, a hybrid's from a coarse mesh plus r²SCAN's change to a fine one, and they aren't shifted to the measured gap. As a check of the size, r²SCAN's lowest structures were relaxed again in the large cell. There is no spin–orbit coupling, dispersion term or vibrational energy. Each run's spin is collinear and fixed. Open shells with no net spin were tried only on dangling bonds in a covalent crystal, or where some moments had turned over by themselves. Holes on separate anions were mostly tried only with parallel spins, so their net spin is undecided.", "known_error": "Against 60 measured levels of pairs, most of them in Si and none a deep one in an oxide, this method's HSE06 missed by 0.09 eV on average and by at most 0.42, so close levels or spins may be in the wrong order, and 14 of the 60 came out metastable or at or beyond a band's edge. Against 18 measured binding energies HSE06 missed by 0.21 eV on average and by at most 0.74, nearly always binding too strongly. Other functionals' values weren't checked against measurements. Levels in wide-gap oxides and nitrides are probably less sure, since they move with the share of exact exchange. The large cell moved about 95% of r²SCAN's levels and bindings by 0.09 eV or less, though it tends to move a layered host's further. Searching 61 defects again, with three times the random moves, found a lower state in HSE06 for 5 of them, by 0.2 to 0.5 eV, and at 7 of 183 stable charges.", "definitions": "Each charge has the lowest sites, shape and spin that were found for it, so a level may join states on unlike sites. Levels are thermodynamic. Stable charges, structures and unlabelled values are HSE06's. A level at or just beyond an edge is of a localised state, and may lie inside the real gap, above all where HSE06's is too narrow. Another functional's values are for the same charges, from its own valence band, and may lie outside its own gap. They're left out where no such state was obtained in it, or its lowest isn't counted. A state isn't counted if a carrier has over 30% of its weight spread on the far half of the atoms, so shallow, hydrogen-like levels are missing, and such a donor or acceptor shows as charged across the gap. Nor is one in which the host breaks down at an extreme charge, by joining its anions with more holes than the parts bring or by further atoms leaving their sites, though most that have a milder charge's shape do count, as do most pairs with v_O at +2. Such states weren't searched in full. A state's energy is its cell's less the perfect cell's, with its electrons exchanged at the valence band's top and no reservoir for its atoms. Its nearest atoms are in Å from its middle. An atom's moment is the spin in its share of the cell, which can be a neighbour's dangling bond's. A small v is a vacancy.", "notes_with_values_in_HSE06_unless_they_name_another_method": [], "band_gap_eV": {"HSE06": 2.98, "PBE0": 3.68, "r2SCAN": 1.78}, "stable_charges_in_HSE06": [1], "charge_transition_levels": [], "states": [{"method": "HSE06", "charge": 1, "stable_for_fermi_levels_eV": [0.0, 2.98], "net_spin_μB": 0, "structure": "One F lies on a 4-fold site of O, with 1 Zn at 2.16 Å, 3 In at 2.29 to 2.32 Å and 1 O at 2.77 Å.", "energy_eV": {"HSE06": -243.956}, "of_which_Kumagai_Oba_correction_eV": 0.123, "nearest_atoms": ["F 0.00 0.00 0.00", "Zn 0.03 0.01 2.16", "In -1.71 -0.99 -1.16", "In 1.76 -0.98 -1.13", "In 0.03 2.02 -1.14", "O 1.66 0.96 -2.01", "O -1.59 0.94 -2.14", "O 0.02 -1.85 -2.14", "O -1.67 -0.96 2.16", "O 0.09 1.95 2.30", "O 1.73 -0.90 2.30"], "next_state_found": {"method": "HSE06", "higher_by_eV": {"HSE06": 0.11}, "net_spin_μB": 0, "structure": "One F lies on a 4-fold site of O, with 1 Ga at 1.95 Å and 2 Zn at 2.12 Å."}}], "search": {"charges_tried": [-1, 0, 1], "r2SCAN_relaxations_in_the_small_cell": 130, "r2SCAN_relaxations_in_the_main_cell": 6, "HSE06_relaxations": 3}, "host_crystal": {"lattice": "relaxed in r²SCAN", "primitive_cell_Å": ["6.6339 0.0247 0.0277", "-1.6478 2.8541 0.0000", "1.6985 0.9806 8.6079"], "atoms_Å": ["Ga 1.6543 2.8578 0.0470", "In 1.6927 2.8800 5.5759", "Ga 0.0327 1.9216 2.4968", "O 1.6350 2.8467 2.2002", "O 0.0520 1.9327 0.3436", "O 6.6606 1.9428 4.4664", "O 5.0066 0.9878 6.7130", "Zn 1.6929 0.9774 8.5639", "In 5.0097 2.8923 5.5897", "Zn 3.3403 1.9285 2.5878", "O 5.0529 2.9173 2.3209", "O 3.2680 1.8868 0.2505", "O 3.3670 1.9440 4.5695", "O 1.6662 0.9620 6.5822"], "static_permittivity_in_r2SCAN_xx_yy_zz": [9.2, 9.1, 17.2], "supercells": {"small": {"atoms": 84, "nearest_image_Å": 9.9}, "main": {"atoms": 168, "nearest_image_Å": 13.2, "matrix": [[-2, -3, 1], [0, 3, -1], [-1, -3, -1]], "k_point": [0.147, 0.187, -0.292]}, "large": {"atoms": 336, "nearest_image_Å": 17.3}}}, "run_times": ["search of many r²SCAN relaxations, four at a time, in the small cell, 3 runs (84 atoms): 358 to 1,212 s each on 16 vCPUs (AMD EPYC).", "r²SCAN relaxation, in the main cell, 7 runs: 65 to 137 s each on 8 vCPUs (AMD EPYC).", "HSE06 band edges, in the primitive cell (14 atoms): 20 s on 32 vCPUs (AMD EPYC).", "r²SCAN band edges, in the primitive cell, 2 runs (14 atoms): 8 to 75 s each on 32 vCPUs (AMD EPYC).", "HSE06 relaxation, in the main cell, 4 runs: 7 to 8 s each on one H100.", "r²SCAN relaxation, in the large cell: 64 s on 32 vCPUs (AMD EPYC).", "r²SCAN relaxation, in the large cell: 7 s on one H100.", "PBE0 relaxation, in the main cell, 2 runs: 7 s each on one H100.", "PBE0 band edges, in the primitive cell (14 atoms): 19 s on 32 vCPUs (AMD EPYC)."]}